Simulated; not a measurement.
{"material": "amorphous Si₆₈Al₁₈P₁₄ oxide", "family": "silicate glasses and oxynitrides", "design": {"base": "Si", "second": "P", "second_percent": 14, "third": "Al", "third_percent": 18, "fourth": null, "fourth_percent": 0, "nitrogen": 0}, "nominal_atomic_percent": {"Al": 6.04, "O": 66.44, "P": 4.7, "Si": 22.82}, "method": "One cell of this glass, which learned potentials quenched from the melt and DFT then relaxed. One cell's values scatter about the glass's. Springs kept the hot anions from pairing. So fast a quench leaves more disorder than a real glass has, and the composition may really crystallise or unmix. VASP then calculated the cells in r²SCAN+rVV10 at one k-point, without spin. A cell counts as relaxed if no force is over 0.15 eV/Å. A learned potential proposes how the ions follow a strain or a field, and directions in which it slides are pinned. That can leave one cell's modulus a fifth too high. The moduli are Voigt's averages, an upper bound. Neighbours are counted within 1.32 times the cation's usual distance to its three nearest anions, and their means are over the cations. The mean bond length averages each kind of bond's median. The formation energy is from the elements' crystals and molecules, whose runs had their own cutoff and k-meshes, with no correction. The electrons' responses are plain r²SCAN's. The spectrum is of independent electrons on a finer mesh, with the empty bands raised by HSE06's shift. Tauc's line is fitted where α is 30,000 to 200,000 per cm, and no gap is given where it ends well below the cells' lowest transitions. The index is at 633 nm, from ε∞ in a finite field, with that spectrum's dispersion.", "check_against_measurements": {"summary": "Against measurements on dense films and bulk glasses of oxides and oxynitrides, this method's mean error, and its root-mean-square error in a change, were: density 1% low and 5% (45 cases); Young's modulus 18% low and 21% (29 cases); index 1% high and 3% (34 cases); dielectric constant κ 3% low and 37% (76 cases); Tauc gap 13% low and 23% (31 cases, and 1 with no value). Over amorphous materials of all sorts, they were 1% high and 2% for 50 bond lengths, and 1% high and 13% for 53 coordination numbers. No formation energy or thermal conductivity was compared.", "properties": {"density": {"bar": "met", "least_change_taken_as_resolved": "12%"}, "Young's modulus": {"bar": "missed, with an error in a change of 21% (23% among films), against a bar of 11% and 64% for predicting no change", "least_change_taken_as_resolved": "26%"}, "refractive index": {"bar": "missed, with an error in a change of 4.1% among films, against a bar of 3.5% and 19% for predicting no change", "least_change_taken_as_resolved": "7%"}, "dielectric constant κ": {"bar": "missed, with an error in a change of 37% (45% among films), against a bar of 15% and 90% for predicting no change", "least_change_taken_as_resolved": "57%"}, "Tauc gap": {"bar": "missed, with an error in a change of 23%, against a bar of 9% and 39% for predicting no change", "least_change_taken_as_resolved": "26%"}, "mean bond length": {"bar": "missed, with an error in a change of 2.7% among films, against a bar of 2% and 22% for predicting no change", "least_change_taken_as_resolved": "4%"}, "mean coordination number": {"bar": "missed, with an error in a change of 13% (15% among films), against a bar of 10% and 69% for predicting no change", "least_change_taken_as_resolved": "17%"}}}, "atoms_in_the_cell": {"Al": 6, "O": 65, "P": 4, "Si": 23}, "density_g_per_cm3": 2.222, "youngs_modulus_gpa": 61.649, "mean_coordination": 4.0, "mean_bond_length_angstrom": 1.632, "formation_energy_ev_per_atom": -2.904, "static_dielectric_constant": 3.791, "refractive_index": 1.463, "tauc_gap_ev": 7.262, "bulk_modulus_gpa": 36.668, "shear_modulus_gpa": 25.27, "electronic_dielectric_constant": 2.12, "hse06_gap_between_levels_at_gamma_ev": 6.496, "failures": [], "structure_from_the_learned_potential": {"cubic_cell_side_angstrom": 11.383, "positions_angstrom": {"Al": [[6.418, 2.043, 2.595], [6.554, 8.257, 3.762], [8.671, 0.303, 4.257], [1.805, 9.007, 3.914], [0.128, 3.957, 8.165], [7.07, 9.695, 8.568]], "O": [[7.437, 8.253, 7.71], [10.064, 8.288, 5.759], [7.572, 1.843, 3.954], [10.183, 6.405, 4.137], [7.635, 3.491, 10.604], [6.7, 3.765, 8.169], [9.295, 4.584, 0.915], [4.764, 2.037, 3.009], [5.685, 1.822, 9.656], [10.58, 6.047, 10.782], [10.02, 0.976, 5.094], [2.706, 9.814, 2.698], [6.364, 10.918, 7.61], [9.816, 7.066, 1.592], [6.614, 3.98, 5.508], [3.86, 3.01, 0.782], [2.683, 4.627, 10.53], [6.131, 6.064, 7.136], [0.641, 9.844, 4.996], [4.063, 11.121, 9.098], [8.298, 6.586, 5.83], [6.033, 9.519, 9.896], [0.072, 5.481, 1.824], [10.078, 7.962, 8.935], [6.299, 9.854, 3.067], [5.207, 4.317, 10.284], [8.748, 10.129, 9.104], [0.344, 2.83, 4.558], [8.394, 8.13, 3.863], [6.018, 6.983, 2.735], [2.757, 1.681, 5.189], [0.756, 7.864, 3.023], [7.028, 5.755, 0.599], [10.71, 9.968, 7.535], [1.882, 9.898, 0.202], [3.607, 8.69, 7.614], [6.618, 0.576, 1.668], [1.022, 7.76, 10.06], [7.671, 10.747, 5.297], [4.41, 5.559, 1.086], [0.546, 3.254, 9.716], [5.192, 0.421, 5.421], [2.946, 10.993, 6.702], [7.052, 3.422, 1.804], [2.922, 0.707, 1.46], [8.592, 10.863, 2.672], [7.187, 9.738, 0.793], [11.286, 5.689, 8.375], [4.478, 10.145, 0.646], [2.313, 2.891, 2.914], [10.911, 2.834, 7.041], [2.031, 3.999, 7.936], [2.872, 6.284, 6.943], [11.006, 9.96, 10.081], [6.094, 8.038, 5.392], [2.341, 4.273, 5.291], [2.841, 8.155, 5.028], [5.425, 7.769, 0.292], [7.35, 1.669, 6.464], [3.043, 2.13, 9.64], [1.069, 8.132, 6.964], [1.833, 10.016, 8.924], [9.158, 3.413, 5.29], [4.414, 4.194, 6.913], [4.249, 1.721, 7.41]], "P": [[10.253, 5.757, 0.849], [9.199, 7.375, 4.886], [7.187, 10.61, 2.076], [10.093, 9.533, 8.899]], "Si": [[6.321, 3.319, 9.664], [3.474, 2.113, 2.072], [1.194, 9.397, 10.24], [2.66, 7.833, 6.571], [10.484, 2.462, 5.528], [3.018, 10.477, 1.289], [5.725, 6.522, 1.247], [3.796, 0.867, 6.105], [1.949, 2.9, 4.482], [0.013, 9.13, 6.257], [3.2, 10.191, 8.088], [5.726, 9.317, 0.028], [2.125, 3.441, 9.574], [4.044, 4.405, 0.028], [7.677, 2.777, 5.336], [6.638, 0.195, 6.202], [11.026, 6.825, 2.784], [5.983, 4.494, 6.92], [11.198, 6.851, 9.445], [7.656, 4.279, 0.641], [6.909, 7.331, 6.555], [4.303, 1.328, 8.971], [2.932, 4.713, 6.72]]}}, "structure_relaxed_by_dft": {"cubic_cell_side_angstrom": 11.38, "positions_angstrom": {"Al": [[6.425, 2.031, 2.598], [6.539, 8.25, 3.776], [8.677, 0.28, 4.249], [1.812, 9.021, 3.919], [0.131, 3.958, 8.151], [7.075, 9.697, 8.57]], "O": [[7.442, 8.25, 7.723], [10.072, 8.3, 5.716], [7.577, 1.818, 3.952], [10.157, 6.391, 4.131], [7.62, 3.506, 10.609], [6.688, 3.738, 8.163], [9.282, 4.615, 0.916], [4.772, 2.036, 3.01], [5.679, 1.816, 9.683], [10.581, 6.056, 10.783], [10.018, 0.959, 5.091], [2.704, 9.81, 2.687], [6.359, 10.912, 7.609], [9.817, 7.095, 1.579], [6.628, 3.965, 5.503], [3.893, 3.0, 0.769], [2.656, 4.615, 10.54], [6.152, 6.041, 7.148], [0.661, 9.873, 5.006], [4.061, 11.108, 9.103], [8.313, 6.59, 5.85], [6.042, 9.515, 9.898], [0.061, 5.494, 1.827], [10.068, 7.964, 8.939], [6.286, 9.845, 3.08], [5.184, 4.324, 10.256], [8.745, 10.131, 9.097], [0.353, 2.799, 4.521], [8.369, 8.107, 3.864], [5.975, 6.99, 2.748], [2.777, 1.704, 5.193], [0.73, 7.884, 3.064], [7.006, 5.759, 0.624], [10.696, 9.956, 7.529], [1.883, 9.913, 0.187], [3.612, 8.682, 7.611], [6.616, 0.56, 1.68], [1.021, 7.766, 10.054], [7.679, 10.73, 5.3], [4.392, 5.555, 1.081], [0.529, 3.244, 9.7], [5.208, 0.436, 5.413], [2.966, 10.996, 6.693], [7.065, 3.414, 1.817], [2.913, 0.72, 1.46], [8.581, 10.83, 2.672], [7.17, 9.715, 0.812], [11.284, 5.688, 8.368], [4.475, 10.16, 0.641], [2.339, 2.916, 2.906], [10.936, 2.839, 7.01], [2.038, 3.998, 7.94], [2.866, 6.281, 6.945], [11.002, 9.964, 10.067], [6.09, 8.018, 5.409], [2.307, 4.28, 5.295], [2.848, 8.16, 5.025], [5.397, 7.77, 0.294], [7.371, 1.66, 6.464], [3.034, 2.12, 9.638], [1.064, 8.122, 6.955], [1.825, 10.013, 8.896], [9.172, 3.401, 5.265], [4.413, 4.188, 6.875], [4.267, 1.72, 7.42]], "P": [[10.246, 5.777, 0.845], [9.192, 7.373, 4.885], [7.174, 10.591, 2.088], [10.087, 9.53, 8.893]], "Si": [[6.309, 3.316, 9.667], [3.487, 2.119, 2.064], [1.196, 9.406, 10.225], [2.66, 7.829, 6.567], [10.497, 2.445, 5.508], [3.012, 10.485, 1.282], [5.696, 6.526, 1.257], [3.812, 0.879, 6.104], [1.956, 2.907, 4.471], [0.017, 9.135, 6.247], [3.205, 10.185, 8.078], [5.714, 9.315, 0.029], [2.11, 3.427, 9.576], [4.032, 4.404, 0.019], [7.693, 2.762, 5.328], [6.646, 0.189, 6.202], [11.012, 6.838, 2.79], [5.983, 4.475, 6.911], [11.196, 6.852, 9.437], [7.649, 4.289, 0.653], [6.914, 7.32, 6.572], [4.302, 1.319, 8.983], [2.927, 4.713, 6.717]]}}, "run_times": ["melt and quench on the learned potential PET-MAD-S 1.6 (with VASP's single points, to correct its pressure), 6 runs (98 to 104 atoms): 2,815 to 5,354 s each on 4 vCPUs (AMD EPYC, Intel Xeon).", "r²SCAN+rVV10 relaxation in VASP, 6 runs (98 to 104 atoms): 199 to 498 s each on 16 vCPUs (AMD EPYC, Intel Xeon).", "r²SCAN response to a field in VASP, 4 runs (98 to 104 atoms): 807 to 1,874 s each on 16 vCPUs (AMD EPYC, Intel Xeon).", "r²SCAN response to a field in VASP (again, by damped steps, as the Born charges had missed their sum rule), 4 runs (98 to 104 atoms): 1,367 to 2,375 s each on 16 vCPUs (AMD EPYC).", "r²SCAN+rVV10 force constants in VASP, 4 runs (98 to 104 atoms): 586 to 786 s each on 16 vCPUs (AMD EPYC).", "r²SCAN+rVV10 elastic constants in VASP, 6 runs (98 to 104 atoms): 750 to 1,299 s each on 16 vCPUs (AMD EPYC, Intel Xeon).", "HSE06 levels in VASP, 4 runs (98 to 104 atoms): 154 to 225 s each on 16 vCPUs (AMD EPYC, Intel Xeon).", "r²SCAN optical spectrum in VASP, 4 runs (98 to 104 atoms): 403 to 914 s each on 16 vCPUs (AMD EPYC, Intel Xeon)."]}